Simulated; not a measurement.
{"formula": "Ba2CaBi2", "space_group": "Cmc2_1", "property": "point defect", "of": {"defect": "Ca on Ba's site", "site": ["Ba", "4a", 0, 0.0361, 0]}, "method": {"name": "HSE06 supercell at one k-point, with the atoms held where r²SCAN+rVV10 left them after a search in PBEsol, and corrected for its size", "program": "VASP 6.6.1, with our DFT code for the band gap and the permittivities, and pydefect 0.10.1 for the correction"}, "notes": ["Charges from +2 to −2 were calculated, in a supercell of 50 atoms whose images lie 13.2 Å apart. There, at one mean-value k-point, away from Γ, VASP relaxed 18 defect structures with PBEsol, and then, with r²SCAN+rVV10, the best at each charge that the defect held. A relaxation stops, often at its first step in the second functional, once it is predicted to gain under 4 meV more in the first or 8 meV in the second, and that gain is counted. One that runs out of steps may have up to 50 meV left. The size correction (after Kumagai and Oba) uses a static permittivity of 14.4 to 15.3 by axis. Of two sites it is on the one that is lowest at a charge of 0, by 0.27 eV in PBEsol. Its other charges were started only there, and on another site its levels may differ.", "An electron that might trap itself beside it wasn't sought. Only the nearest neighbours are listed, so longer bonds may be left out.", "The remaining notes are on the crystal's structure and ground state.", "Without spin–orbit coupling, the gap in r²SCAN+rVV10 of a compound of Pb, Bi or Po can be far wider than the real one, as it is in PbTe and Bi₂Te₃.", "With spin–orbit coupling a gap in r²SCAN+rVV10 is usually too narrow, so it needn't be nearer the real one than the gap without."], "structure": {"cell": {"a": 5.169, "b": 19.292, "c": 8.694}, "sites": [["Ba", "4a", 0, 0.0361, 0], ["Ba", "4a", 0, 0.2018, 0.3338], ["Ca", "4a", 0, 0.404, 0.1521], ["Bi", "4a", 0, 0.1762, 0.7428], ["Bi", "4a", 0, 0.438, 0.7903]], "relaxed_in": "r²SCAN+rVV10", "starting_structure": "a calculated one from the Alexandria database"}, "values": {"host_band_gap_eV": 1.36, "stable_charges": [0], "transition_levels": []}, "ground_state": {"method": "r²SCAN+rVV10", "program": "our DFT code", "energy_above_hull_meV_per_atom": 1, "magnetic_order": "none"}, "notes_on_the_results": {"notes": ["VASP then ran HSE06 on one of the defect's structures and on the perfect cell, with the atoms held. Those are the states that were stable in r²SCAN or might become so, and the hybrid hasn't tested any other charge. The valence-band top is the perfect cell's highest level, moved by r²SCAN's step from its k-point to the true top, and the gap of 1.4 eV is HSE06's by our DFT code. These values leave out spin–orbit coupling, which narrows the ground state's gap by 0.37 eV.", "The defect is neutral at every Fermi level, with no level found in the gap. No positive state was found to be stable in the gap. No negative state was found to be stable in the gap.", "Counting from the valence-band top, the study from r²SCAN+rVV10's energies, in the same gap, has no level in the gap.", "At a charge of 0, it has 5 Bi at 3.30 to 3.61 Å and 4 Ca at 3.80 to 4.04 Å, where Ba had 5 Bi at 3.51 to 3.69 Å and 4 Ca at 3.86 to 4.14 Å."], "on_the_method": {"known_error": "This sort of defect wasn't checked systematically, but donors' levels deeper than 0.1 eV were 0.3 eV from measured ones on average, and anion vacancies' 0.5 eV."}}, "run_times": {"this_property": ["Our DFT code, r²SCAN single point, 2 runs (10 atoms): 14 s (24 k-points) and 33 s (120 k-points) on 4 vCPUs (AMD EPYC).", "Our DFT code, r²SCAN single point with band energies, 2 runs (10 atoms, 24 k-points): 16 s (bands at 8 k-points) and 36 s (bands at 49 k-points) on 4 vCPUs (AMD EPYC).", "Our DFT code, HSE06 single point with band energies (10 atoms, 48 k-points, bands at 1 k-point): 1.8 min on 32 vCPUs (AMD EPYC).", "Our DFT code, r²SCAN single point with band energies (10 atoms, 48 k-points, bands at 4 k-points): 19 s on 4 vCPUs (AMD EPYC).", "Our DFT code, r²SCAN DFPT Γ-point phonons, permittivity and Born charges with their ground state (10 atoms, 48 k-points, 324-point k-mesh for the density and further k-points of its own for the field's response): 2.6 min on 16 vCPUs (AMD EPYC).", "pydefect, finite-size charge corrections, 16 runs: 2 to 4 s each on 4 vCPUs (AMD EPYC), summing to 36 s.", "Its runs, timed or not, include those on the perfect crystal, and the semilocal search for the defect's structures."]}}